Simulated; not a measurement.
{"property": "adsorption energy", "adsorbate": "HfI4", "adsorbate_name": "hafnium tetraiodide", "adsorbate_formula": "HfI4", "surface": "TiN(111), with a full layer of O in the places of the next N", "series": ["Adsorption of compounds of Hf on TiN(111), with a full layer of O in the places of the next N, changing the ligands", "Adsorption of HfI4 on TiN(111), changing how the surface is ended"], "definition": "The energy of the slab with one adsorbate, less those of the relaxed clean slab and the free adsorbate, so that a negative one means binding. It has no zero-point, thermal or spin–orbit term.", "method": "Plane-wave PAW DFT, with a dipole correction and Gaussian smearing of 0.2 eV, extrapolated to none. r²SCAN+rVV10 relaxed the slabs at a cutoff of 570 eV with a shifted 2×2 mesh, and their energies are single points with a shifted 3×3 mesh. rev-vdW-DF2 and vdW-DF2 each relaxed the lowest structure and its references again, with no search of its own (so a looser form may be lower in it) and with the slab scaled to its own lattice, at 510 eV (570 for vdW-DF2). The free adsorbate is in a box, at Γ with 0.01 eV of smearing. The DFT code's cutoffs are the middle of a smooth edge, and its single points have its search for lower electronic states. The slab's runs have no spin.", "slab": "The slab was cut from the bulk crystal, with 7 atomic layers, of which 4 are Ti. The lowest 3 are held at the bulk's places. A held layer of O covers its back. Its cell has 48 Ti, 36 N and 24 O, and one adsorbate on one side, which is 1.08 per nm².", "search": "The learned potential PET-MAD with D3 and another learned potential proposed poses from 208 starts and 48 further moves. DFT took a few steps in 11 trials, and went on to relax 6. The search was for the whole molecule, and didn't look for its reactions, whose products may lie much lower. Starts were put in contact, so a barrier may lie between the gas and a structure here.", "known_errors": "This sort of face wasn't checked against measurements. On others r²SCAN+rVV10 mostly bound small adsorbates too strongly, with mean errors of 23% for atoms, radicals and CO on bare metals, 31% for other molecules there and 41% on bare conducting compounds. Against the RPA on its own structures, on Cu, Ru, Mo and TiN, r²SCAN+rVV10 bound molecules more strongly by 0.42 eV on average (44%, in 38 cases), and atoms and radicals by 0.45 eV (12%, in 17). rev-vdW-DF2 did so by 21% and 13%. In 70 random cases, two searches that were at least as thorough as this one differed by over 0.05 eV in five (by up to 1.2 eV, or about 50%), and in a sixth only one of them found a minimum with the molecule whole. So a lower structure is missed in a few per cent or more. In 25 cases, 1.3 to 2 times the area moved the energy by 0.02 eV on average (1%), and 0.19 at most. On ten metallic faces two more held layers moved CO's and O's energies by 0.06 eV on average (2%), and by 0.13 at most.", "notes": ["The full, ordered layer is an idealised ending."], "adsorption_energy_eV": {"r²SCAN+rVV10": -0.66, "rev-vdW-DF2": -0.48, "vdW-DF2": -0.84}, "agreement": "The 3 functionals agree on the sign. They span 0.36 eV, or 55% of r²SCAN+rVV10's value.", "lower_product_from_another_start": {"about": "So in r²SCAN+rVV10 the whole adsorbate is at best metastable. The barrier to this wasn't calculated and may be high, and other products may lie lower.", "binding": "It is split into HfI3 (bonded to the surface's O and Ti) and I (bonded to the surface's Ti). Within the adsorbate 1 Hf–I bond opened. Within the slab 3 Ti–N bonds opened.", "energy_from_the_same_zero_eV": {"r²SCAN+rVV10": -1.78, "rev-vdW-DF2": -1.51, "vdW-DF2": -1.79}}, "in_r²SCAN+rVV10": {"geometry": {"about": "A bond here is a distance within 0.4 Å of the sum of two covalent radii, or 0.3 Å with H.", "binding": "Its Hf is bonded to 1 O and 1 Ti of the surface; 2 of its I are each bonded to 1 Ti of the surface. Within the slab 3 Ti–N bonds opened.", "bonds_to_the_surface": {"adsorbate Hf (which had bonds to 4 I) to surface O (which had bonds to 3 Ti)": {"ang": [1.99], "bond_index_ICOBI": [0.89]}, "adsorbate I (which had bonds to 1 Hf) to surface Ti (which had 3 N and 3 O among its neighbours)": {"ang": [2.94, 2.94], "bond_index_ICOBI": [0.48, 0.48]}, "adsorbate Hf (which had bonds to 4 I) to surface Ti (which had 3 N and 3 O among its neighbours)": {"ang": [3.57], "bond_index_ICOBI": [null]}}, "height_of_its_lowest_Hf_over_the_outermost_O_ang": 2.26, "its_most_changed_bonds_free_and_adsorbed_ang": {"Hf–I": [[2.661, 2.964], [2.661, 2.962], [2.661, 2.7], [2.661, 2.7]]}, "largest_move_in_the_slab_but_for_H_ang": {"Ti": 1.78}, "shortest_distance_to_its_periodic_images_ang": 5.34}, "parts_of_the_energy_eV": {"straining_the_slab": 2.85, "straining_the_adsorbate": 2.99, "between_its_periodic_images_without_the_slab": -0.05, "joining_the_two_in_those_shapes": -6.45}, "rVV10's_term_within_the_whole_eV": -0.75, "bader_charges_e": {"net_on_the_adsorbate's_atoms": 0.18, "at_its_closest_bonds_before_and_after": {"surface O (which had bonds to 3 Ti)": [-1.19, -1.36], "adsorbate I (which had bonds to 1 Hf)": [-0.5, -0.52], "adsorbate Hf (which had bonds to 4 I)": [2.0, 2.17], "surface Ti (which had 3 N and 3 O among its neighbours)": [2.09, 2.11]}}, "dipole_of_the_free_adsorbate_debye": 0.01, "work_function_clean_and_covered_eV": [5.64, 5.2], "d_band_centre_of_the_clean_site_from_the_fermi_level_eV": {"Ti": 0.69}, "vibrations": {"about": "Harmonic and unscaled. The slab is fixed but for atoms bonded to the adsorbate (unless 6.5 or more times as heavy as their partner), so some modes are partly the slab's. The zero-point change is with all of it fixed. The adsorbed list has only modes with over 12% of their kinetic energy on the adsorbate, so it may lack the Hf–O, I–Ti and Hf–Ti stretching against the surface, in which mostly the slab's lighter atom moves. Modes against the surface are rough, and those under 100 cm⁻¹ aren't listed.", "free_per_cm": [218, 217, 217, 166], "adsorbed_per_cm": [191, 189, 144, 112, 102], "change_of_zero_point_energy_on_adsorption_eV": 0.02}, "other_relaxed_structures": [{"binding": "No atom of it is within bonding distance of the surface, and it has no ordinary hydrogen bond.", "energy_from_the_same_zero_eV": -0.62}], "structure": {"about": "In Å, from the slab's nearest atom, with z along the outward normal.", "cell_ang": [[10.347, 0.0, 0.0], [-5.174, 8.961, 0.0], [0.0, 0.0, 30.0]], "adsorbate": ["Hf -0.07 -0.11 1.99", "I -2.74 -1.19 2.66", "I 0.34 -2.97 2.66", "I 2.46 0.25 2.87", "I -1.03 2.25 2.87"], "nearest_atoms_of_the_slab": ["O 0.00 0.00 0.00", "Ti -1.70 -2.94 0.55", "O -2.51 -1.54 -0.33", "O -0.08 -2.95 -0.33", "O 2.62 1.52 -0.32", "O 0.01 3.03 -0.32", "O -2.56 1.52 -0.32", "O 2.60 -1.46 -0.32", "Ti -1.71 -0.01 -1.35", "Ti 0.85 -1.48 -1.35", "Ti 0.92 1.59 -1.27", "N -3.50 -2.95 -2.54", "N -0.81 -4.50 -2.54", "N -0.80 -1.39 -2.55"]}}, "as_the_other_functionals_relaxed_it": {"rev-vdW-DF2": {"lattice_longer_by_percent": 0.1, "bond_from_its_Hf_to_O_ang": 2.01}, "vdW-DF2": {"lattice_longer_by_percent": 2.5, "bond_from_its_Hf_to_O_ang": 2.04}}, "orbital_levels_from_the_vacuum_eV": {"about": "An empty level within 1.2 eV of the vacuum is left out.", "r²SCAN+rVV10": {"free_adsorbate": {"highest_filled": -7.1, "lowest_empty": -3.16}}}, "runs_below": "They are those on the slab with its adsorbate, and any that ran out of memory. The references' had like inputs, and are left out with their warnings. The first steps were stopped after six on purpose, which the DFT code can call a failure.", "run_times": ["relaxations with a learned potential, and not DFT (113 atoms): 9 s on one shared H100.", "search for poses with the learned potential PET-MAD-S 1.6.0 and D3 (113 atoms): 682 s on 16 vCPUs (AMD EPYC).", "r²SCAN+rVV10 first steps from several poses in the DFT code, 4 runs (113 atoms): 248 to 1,214 s each on 8 vCPUs (AMD EPYC, Intel Xeon).", "r²SCAN+rVV10 relaxation, 3 runs (113 atoms): 207 to 336 s each on 8 vCPUs (AMD EPYC, Intel Xeon).", "r²SCAN+rVV10 forces at displaced structures, for vibrations, in the DFT code (113 atoms): 2,277 s on 8 vCPUs (AMD EPYC).", "run in the DFT code that needed more memory, 2 runs: 465 to 558 s each on 8 vCPUs (AMD EPYC).", "r²SCAN+rVV10 single point (113 atoms): 1,139 s on 16 vCPUs (Intel Xeon).", "r²SCAN+rVV10 single point, 4 runs (113 atoms): 559 to 1,354 s each on 8 vCPUs (AMD EPYC, Intel Xeon).", "rev-vdW-DF2 relaxation, 2 runs (113 atoms): 163 to 300 s each on 8 vCPUs (AMD EPYC, Intel Xeon).", "rev-vdW-DF2 single point, 2 runs (113 atoms): 119 to 284 s each on 8 vCPUs (AMD EPYC, Intel Xeon).", "vdW-DF2 relaxation, 2 runs (113 atoms): 214 to 428 s each on 8 vCPUs (AMD EPYC, Intel Xeon).", "vdW-DF2 single point, 2 runs (113 atoms): 71 to 92 s each on 16 vCPUs (Intel Xeon)."]}